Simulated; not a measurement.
{"formula": "Sc3ZnO", "space_group": "Cmcm", "property": "orbital make-up of the electronic states", "method": {"name": "r²SCAN, with Löwdin's projections of the states", "program": "our DFT code", "known_error": "In our tests on 61 crystals, our DFT code and VASP agreed within 0.05 eV on a centre and 1 point on a share nine times in ten, but another choice of orbitals often changes a share by 10 to 60% of itself, and typically moves a centre by 0.1 eV, or by 0.3 for an early metal's d and 0.7 for a metal's p."}, "notes": ["Our DFT code projects the states on free atoms' orbitals, made orthogonal by Löwdin's method, and our own script averages over energy, so counts and shares are approximate.", "A shell's centre is the mean energy of the middle 80% of its filled states, over all its element's atoms, and its marks are the means around their 10% and 90% points. Its count includes its share of the bonds, so a formally empty shell has one too.", "What a shell has below the lowest energy that is counted, as in the 2s bands of N, O and F, is left out, so its count can be short.", "In our tests against measurement (in arXiv:1505.05245 and arXiv:2007.11150), r²SCAN put the d states of Zn and Cd 1.6 to 3.2 eV too high.", "Energies are from the Fermi level, and states are counted down to −12 eV, or −17 for Zn 3d. A shell may have gaps between its marks, so its centre is a mean and needn't be a level. Weight in a distant band can pull a mark far out, and the centre too.", "Densities of states are of both spins, and are converged to about 5%, except beside narrow peaks and in dips. Those at the Fermi level are averaged over about 0.1 eV, so beside a steep edge they take in its tail.", "The rest of the states lies in shells that aren't named, such as most elements' outer s, or in no orbital, as between the atoms. Most metals' empty p shells aren't projected on, so their neighbours' counts and shares take in part of that weight.", "The d shell of Sc is wide enough to take in part of the neighbours' states, so its weight in the filled states and at the Fermi level can be too high."], "values": {"filled_shells": {"Sc 3d": {"electrons_per_atom": 1.9, "centre_eV": -1.6, "lower_mark_eV": -6.2, "upper_mark_eV": -0.3}, "Zn 3d": {"electrons_per_atom": 9.9, "centre_eV": -7.17, "lower_mark_eV": -7.3, "upper_mark_eV": -7.1}, "O 2p": {"electrons_per_atom": 5.0, "centre_eV": -6.37, "lower_mark_eV": -6.9, "upper_mark_eV": -5.5}}, "states_at_the_fermi_level_per_eV_per_atom": 0.44, "mean_states_per_eV_per_atom_in_ranges_from_the_fermi_level": {"−1.5 to 0 eV": 0.66, "−0.3 to 0 eV": 0.5, "0 to 0.3 eV": 0.59, "0 to 1.5 eV": 0.66}, "shares_at_the_fermi_level_percent": {"Sc 3d": 83, "O 2p": 1, "Zn 3d": 1, "the rest": 16}, "states_at_the_fermi_level_per_eV_per_atom_of_its_element": {"Sc 3d": 0.61, "Zn 3d": 0.012, "O 2p": 0.014}}, "structure": {"cell": {"a": 3.327, "b": 11.441, "c": 8.725}, "sites": [["Sc", "4c", 0, 0.0498, 0.25], ["Sc", "8f", 0, 0.3736, 0.0526], ["Zn", "4c", 0, 0.7445, 0.25], ["O", "4a", 0, 0, 0]], "relaxed_in": "r²SCAN", "starting_structure": "a calculated one from the Open Quantum Materials Database"}, "ground_state": {"method": "r²SCAN", "program": "our DFT code", "energy_above_hull_meV_per_atom": 31, "magnetic_order": "none"}, "notes_on_the_results": {"notes": ["Within 1.5 eV of the Fermi level the density of states, per eV and atom and averaged over about 0.1 eV, is highest (1.12) at −0.45 eV. It stays above half of that from −1.03 to −0.23 eV. Within 1.5 eV of the Fermi level it is lowest (0.39) at −0.10 eV.", "The remaining notes are on the crystal's structure and ground state.", "The crystal lies 31 meV per atom above another structure of this formula, one from OQMD in space group Pm-3m."]}, "run_times": {"this_property": ["Our DFT code, r²SCAN single point with density of states (10 atoms, 484 k-points, 3,528-point k-mesh for the density of states): 28 s on 16 vCPUs (AMD EPYC)."]}}